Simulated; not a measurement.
{"formula": "MnCu3Au2", "space_group": "Fddd", "property": "electric field gradients and quadrupole couplings", "method": {"name": "r²SCAN", "program": "dft", "known_error": "These runs use the DFT code's usual PAW data, as the ground state did."}, "notes": ["The gradients are for atoms at rest. Vzz is the tensor's principal value of largest size. A coupling is the size of eQVzz/h, for the isotope's tabulated quadrupole moment Q (Stone, IAEA, INDC(NDS)-0833, 2021). A site's number counts its element's sites in the structure's order.", "Spin–orbit coupling is left out, which can move the gradients at and beside Au. In our tests it moved some heavy elements' by next to nothing, and Bi's in Bi₂Se₃ by over half.", "At Mn, Cu1 and Cu2, a coarser mesh of k-points may change the gradient by up to a quarter, or by 0.04 × 10²¹ V/m² where it is small.", "The remaining notes are on the crystal's structure and ground state.", "The crystal's relaxation began in space group C2/c with 12 atoms in the primitive cell, and ended within 0.03 Å of the higher symmetry of space group Fddd.", "r²SCAN can give a metal moments that are too large, or that the real one lacks, and can choose the wrong order."], "caution": "Some of these results are doubtful; see the notes after them.", "structure": {"origin_choice": 2, "cell": {"a": 5.354, "b": 7.871, "c": 16.117}, "sites": [["Mn", "8a", 0.125, 0.125, 0.125], ["Cu", "8b", 0.125, 0.125, 0.625], ["Cu", "16g", 0.125, 0.125, 0.4645], ["Au", "16g", 0.125, 0.125, 0.2983]], "relaxed_in": "r²SCAN", "starting_structure": "a calculated one from the Alexandria database"}, "values": {"sites": {"Mn": {"Vzz_1e21_V_per_m2": 1.77, "asymmetry": 0.54, "isotope": "55Mn", "quadrupole_coupling_size_MHz": 14.1, "highest_NQR_line_MHz": 4.03}, "Cu1": {"Vzz_1e21_V_per_m2": 2.64, "asymmetry": 0.2, "isotope": "63Cu", "quadrupole_coupling_size_MHz": 14.0, "highest_NQR_line_MHz": 7.06}, "Cu2": {"Vzz_1e21_V_per_m2": 0.89, "asymmetry": 0.59, "isotope": "63Cu", "quadrupole_coupling_size_MHz": 4.75, "highest_NQR_line_MHz": 2.51}, "Au": {"Vzz_1e21_V_per_m2": -2.51, "asymmetry": 0.24, "isotope": "197Au", "quadrupole_coupling_size_MHz": 33.2, "highest_NQR_line_MHz": 16.8}}}, "ground_state": {"method": "r²SCAN", "program": "dft", "energy_above_hull_meV_per_atom": 45, "magnetic_order": "antiferromagnetic"}, "notes_on_the_results": {"notes": ["At Au, a coarser mesh of k-points changes the gradient by 7%.", "By Löwdin's projections in the DFT code, Au's d orbitals hold 9.72 electrons, and dxy + dx²−y² − (dxz + dyz)/2 − dz² is −0.01, with z along the axis of Vzz. These counts move charge from anions to cations, so they compare only between sites with like neighbours, and to about 0.03 electron. A positive imbalance makes Vzz more positive, but uneven p orbitals, which aren't counted, often outweigh it.", "The gradient at Au is less sure than the known error says. Those of linear gold(I) were 11 to 38% too small, and those of square-planar gold(III) up to 1.9 mm/s off, most of all where the measured one is near zero.", "The gradients are those of the magnetic state, whose order, uneven filling of the orbitals or slight distortion can give a site a gradient or an asymmetry that the structure's symmetry forbids. Where it makes a site's atoms differ, the largest is given. Vzz runs from −2.51 to −1.50 at Au and from +0.86 to +0.89 at Cu2. An NQR line leaves out the hyperfine field of that order, which would split it."]}, "run_times": {"this_property": ["r²SCAN single point with electric field gradients (24 atoms, 672 k-points, spin-polarised): 10 min on 60 vCPUs (Intel Xeon).", "r²SCAN single point with electric field gradients on a coarser k-mesh as a check (24 atoms, 324 k-points, spin-polarised): 6.9 min on 16 vCPUs (Intel Xeon).", "r²SCAN single point (24 atoms, 300 k-points, spin-polarised): 4.2 min on 16 vCPUs (AMD EPYC).", "Together these used 13 vCPU-hours."]}}